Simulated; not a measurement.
{"formula": "Y4Ru3Rh", "space_group": "Pmmm", "property": "Bader charges", "method": {"name": "r²SCAN, with Bader's analysis of the density", "program": "our DFT code", "known_error": "In our tests on over 100 crystals, our DFT code's and VASP's mean charges of an element differed by 0.01 e in the median, and by about 0.3 e at most, in perchlorates, where our DFT code's match a calculation with all the electrons."}, "notes": ["A Bader charge is not an oxidation state: in a salt it's usually smaller, and in an alloy it also counts how the atoms share the space.", "Our own script averages the atoms' charges, and gives any maximum of the density on a bond between two like atoms of a non-metal or metalloid to those atoms.", "Electrons between the atoms, as in an electride, count as an atom's unless the density has a maximum there."], "values": {"mean_charges_e": {"Y": 1.53, "Ru": -1.53, "Rh": -1.53}, "mean_basin_volumes_Å3": {"Y": 14.3, "Ru": 24.9, "Rh": 24.8}}, "structure": {"cell": {"a": 3.403, "b": 4.802, "c": 9.592}, "sites": [["Y", "1a", 0, 0, 0], ["Y", "1c", 0, 0, 0.5], ["Y", "2r", 0, 0.5, 0.2474], ["Ru", "1f", 0.5, 0.5, 0], ["Ru", "2s", 0.5, 0, 0.2515], ["Rh", "1h", 0.5, 0.5, 0.5]], "relaxed_in": "r²SCAN", "starting_structure": "a calculated one from the Alexandria database"}, "ground_state": {"method": "r²SCAN", "program": "our DFT code", "energy_above_hull_meV_per_atom": 19, "magnetic_order": "none"}, "run_times": {"this_property": ["Our DFT code, r²SCAN single point with Bader charges (8 atoms, 576 k-points): 23 s on 4 vCPUs (AMD EPYC)."]}}